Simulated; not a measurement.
{"material": "amorphous Al₀.₉Ga₀.₁O₁.₅ on InAlAs₂", "family": "amorphous insulators on silicon, germanium and other cubic channels", "design": {"channel": "InAlAs2", "host": "Al", "guest": "Ga", "share": 0.1, "nitrogen": 0}, "what": "one periodic stack of amorphous Al₀.₉Ga₀.₁O₁.₅ and InAlAs₂(001), with two interfaces", "formula": "Al85Ga7In24As40O114", "method": "A stack is periodic, with two abrupt interfaces on InAlAs₂(001), and has no native oxide, interlayer, hydrogen or fixed charge. Both of the channel's faces end in Al and In. The insulator has just enough extra anions to take the electrons of the faces' cut bonds. The channel is an unstrained, ordered cell of eight atoms, and not a random alloy. The insulator was melted and quenched between the faces by the learned potential PET-MAD, with every mass set to 25 u, under restraints that keep the channel whole, its back bonds free of anions, the anions apart and the film unpolarised. Then r²SCAN relaxed it for up to about eight steps at one k-point, with the channel's inner planes held, and lined up the two sides by the potentials at their atoms. The insulator's edges are medians over 6 cells of the glass alone, which PET-MAD quenched and r²SCAN relaxed. They are from PBE0 with 1/ε∞ of exact exchange, in one snapshot of PET-MAD's zero-point and 300 K vibrations. The channel's edges are HSE06's at r²SCAN's lattice, with the valence edge raised as spin–orbit coupling raises r²SCAN's. The code is our DFT code, but for the channel's lattice and spin–orbit shift and the glass's ε∞, which are VASP's.", "check_against_measurements": {"summary": "This method failed its check, against internal photoemission from one group on 12 channels and photoemission from seven groups on silicon. Between channels, a change in the insulator's conduction edge over the channel's valence edge was 0.68 eV off (root mean square), where 0.5 was allowed and predicting no change gives 0.70. A change of insulator was 0.69 eV off for electrons, against 0.64, and 0.87 for holes, against 0.92. Without silica, both were about twice as far off as predicting no change. Against internal photoemission, the conduction edges of insulators other than silica lay 0.5 eV too low on silicon, on average, and 0.5 eV too high on germanium. Barriers for holes were 0.7 eV too high on average, and Al₂O₃'s and HfO₂'s on silicon 0.9 to 2.3 eV too high. Nine of the alloy channels weren't compared, SiGe among them. The channel's gap, which the barrier for electrons subtracts, is unchecked, as are the density, the permittivity and the bonds.", "properties": {}}, "caveats": ["The potential feels no long-range field, and it sets where the ions near the interface end up, and so the interface's dipole. Melting eight pairs again in r²SCAN moved their mean barriers by up to 0.7 eV, and the standard errors leave that out.", "A stack has a gap if r²SCAN gives it over 0.3 eV at its one k-point. The others are averaged in, and the mean is unsound if they are the majority.", "By our own rule, a cell is partly crystallised if its cations' strongest Bragg peak is over half a perfect crystal's. Glassy ones have 0.15 to 0.4 of it, and some lie between.", "The hybrid's gaps of these glasses can miss those of real films by about 2 eV either way. Silica's is 9.9 eV against a measured 8.9 (Afanas'ev and Stesmans, 2000)."], "against_photoemission": "This very pair wasn't compared. In the check's Al₂O₃ on InAlAs₂, the insulator's conduction edge over the channel's valence edge is 0.50 eV below one group's measured value, and the barrier for holes is 1.56 eV above what follows from that group's gap of the insulator. This design may miss by another amount.", "this_stack": {"electron_barrier_ev": 1.498, "hole_barrier_ev": 3.94, "r2scan_gap_at_one_k_point_ev": 1.32}, "mean_of_all_stacks": {"electron_barrier_ev": 1.444, "hole_barrier_ev": 3.992, "percent_with_a_gap": 100.0}, "partly_crystallised": false, "strongest_bragg_peak_of_the_cations": 0.176, "mean_atom_of_the_channel_faces": {"bonds_to_insulator_anions": 2.125, "bonds_to_insulator_cations": 0.438, "bonds_along_the_face": 0.0, "share_with_under_four_bonds": 0.062}, "largest_force_left_ev_angstrom": 0.032, "quench_ps": 13.8, "structure_from_learned_potential": {"lattice_angstrom": [[11.771, 0.0, 0.0], [0.0, 11.771, 0.0], [0.0, 0.0, 32.813]], "sites_fractional": [["Al", 0.0084, 0.9994, 0.4456], ["In", 0.2238, 0.2179, 0.4513], ["Al", 0.0273, 0.4902, 0.4564], ["In", 0.2874, 0.7731, 0.4484], ["Al", 0.4959, 0.989, 0.4591], ["In", 0.8244, 0.2682, 0.4541], ["Al", 0.5371, 0.5036, 0.4463], ["In", 0.7408, 0.7325, 0.4343], ["As", 0.1173, 0.3658, 0.4043], ["As", 0.3916, 0.1221, 0.4101], ["As", 0.1242, 0.8688, 0.4052], ["As", 0.3979, 0.6237, 0.4041], ["As", 0.6449, 0.3626, 0.4067], ["As", 0.8931, 0.119, 0.4003], ["As", 0.6062, 0.8806, 0.4032], ["As", 0.9075, 0.6179, 0.4056], ["Al", 0.0023, 0.2508, 0.3576], ["In", 0.2562, 0.0048, 0.3605], ["Al", 0.0052, 0.7496, 0.3592], ["In", 0.2525, 0.501, 0.3612], ["Al", 0.5072, 0.2498, 0.3629], ["In", 0.746, 0.0002, 0.3586], ["Al", 0.4995, 0.7513, 0.358], ["In", 0.7581, 0.5013, 0.3599], ["As", 0.1142, 0.125, 0.3139], ["As", 0.3858, 0.375, 0.3139], ["As", 0.1142, 0.625, 0.3139], ["As", 0.3858, 0.875, 0.3139], ["As", 0.6142, 0.125, 0.3139], ["As", 0.8858, 0.375, 0.3139], ["As", 0.6142, 0.625, 0.3139], ["As", 0.8858, 0.875, 0.3139], ["Al", 0.0, 0.0, 0.269], ["In", 0.25, 0.25, 0.269], ["Al", 0.0, 0.5, 0.269], ["In", 0.25, 0.75, 0.269], ["Al", 0.5, 0.0, 0.269], ["In", 0.75, 0.25, 0.269], ["Al", 0.5, 0.5, 0.269], ["In", 0.75, 0.75, 0.269], ["As", 0.1142, 0.375, 0.2242], ["As", 0.3858, 0.125, 0.2242], ["As", 0.1142, 0.875, 0.2242], ["As", 0.3858, 0.625, 0.2242], ["As", 0.6142, 0.375, 0.2242], ["As", 0.8858, 0.125, 0.2242], ["As", 0.6142, 0.875, 0.2242], ["As", 0.8858, 0.625, 0.2242], ["Al", 0.0, 0.25, 0.1794], ["In", 0.25, 0.0, 0.1794], ["Al", 0.0, 0.75, 0.1794], ["In", 0.25, 0.5, 0.1794], ["Al", 0.5, 0.25, 0.1794], ["In", 0.75, 0.0, 0.1794], ["Al", 0.5, 0.75, 0.1794], ["In", 0.75, 0.5, 0.1794], ["As", 0.1142, 0.125, 0.1345], ["As", 0.3858, 0.375, 0.1345], ["As", 0.1142, 0.625, 0.1345], ["As", 0.3858, 0.875, 0.1345], ["As", 0.6142, 0.125, 0.1345], ["As", 0.8858, 0.375, 0.1345], ["As", 0.6142, 0.625, 0.1345], ["As", 0.8858, 0.875, 0.1345], ["Al", 0.9935, 0.006, 0.0865], ["In", 0.2425, 0.2564, 0.0904], ["Al", 0.9887, 0.5081, 0.0871], ["In", 0.2368, 0.7617, 0.0912], ["Al", 0.4982, 0.0053, 0.0918], ["In", 0.7469, 0.2599, 0.0866], ["Al", 0.4934, 0.5093, 0.0933], ["In", 0.7472, 0.7583, 0.0866], ["As", 0.1102, 0.3832, 0.0447], ["As", 0.3889, 0.1339, 0.0495], ["As", 0.1067, 0.8791, 0.0418], ["As", 0.3847, 0.6436, 0.0524], ["As", 0.6089, 0.4014, 0.0482], ["As", 0.8848, 0.141, 0.0353], ["As", 0.6126, 0.8995, 0.0432], ["As", 0.8729, 0.6327, 0.0375], ["Al", 0.0272, 0.2558, 0.9925], ["In", 0.2552, 0.0102, 0.0061], ["Al", 0.0225, 0.7278, 0.9945], ["In", 0.2762, 0.495, 0.0111], ["Al", 0.4961, 0.2697, 0.0075], ["In", 0.7154, 0.0492, 0.992], ["Al", 0.4762, 0.7809, 0.0052], ["In", 0.6916, 0.5546, 0.9942], ["O", 0.6632, 0.8844, 0.8565], ["Al", 0.6791, 0.9436, 0.9053], ["Al", 0.4843, 0.8706, 0.688], ["O", 0.953, 0.6821, 0.6307], ["O", 0.607, 0.1991, 0.9782], ["O", 0.3315, 0.4126, 0.6497], ["O", 0.2684, 0.7438, 0.511], ["O", 0.8992, 0.1996, 0.5104], ["Al", 0.6363, 0.2735, 0.5687], ["Al", 0.3885, 0.3864, 0.5193], ["Al", 0.0626, 0.758, 0.6573], ["O", 0.2166, 0.0851, 0.7236], ["O", 0.9566, 0.0151, 0.5685], ["O", 0.9183, 0.1587, 0.8519], ["Ga", 0.3799, 0.313, 0.603], ["O", 0.6519, 0.5447, 0.756], ["O", 0.1399, 0.7762, 0.706], ["O", 0.9908, 0.7922, 0.9495], ["O", 0.4606, 0.4157, 0.4758], ["Al", 0.8432, 0.8674, 0.5228], ["O", 0.3472, 0.5306, 0.536], ["O", 0.9122, 0.2952, 0.6422], ["O", 0.4896, 0.3347, 0.5581], ["O", 0.8001, 0.3535, 0.7228], ["O", 0.117, 0.7718, 0.7893], ["O", 0.0616, 0.9406, 0.8794], ["Al", 0.9461, 0.95, 0.6628], ["O", 0.6865, 0.5853, 0.5512], ["Al", 0.9076, 0.0524, 0.7407], ["Al", 0.3968, 0.8191, 0.5317], ["O", 0.7458, 0.5512, 0.6304], ["Al", 0.8187, 0.0365, 0.5857], ["O", 0.0171, 0.561, 0.8205], ["Al", 0.4002, 0.9595, 0.9298], ["O", 0.1028, 0.1286, 0.629], ["O", 0.7471, 0.4032, 0.9642], ["Al", 0.7706, 0.2526, 0.6351], ["O", 0.0213, 0.9657, 0.7581], ["Al", 0.105, 0.4453, 0.8082], ["O", 0.501, 0.8888, 0.8101], ["O", 0.7643, 0.6987, 0.6988], ["Al", 0.1069, 0.3411, 0.9019], ["Al", 0.0017, 0.0872, 0.519], ["O", 0.3516, 0.8173, 0.6678], ["Al", 0.2649, 0.7808, 0.7965], ["O", 0.9848, 0.7182, 0.8671], ["O", 0.9147, 0.4934, 0.5715], ["O", 0.0389, 0.3063, 0.7001], ["O", 0.4043, 0.8874, 0.4802], ["Al", 0.0568, 0.8116, 0.9034], ["O", 0.1948, 0.732, 0.9122], ["O", 0.6779, 0.5951, 0.9234], ["Al", 0.6054, 0.5588, 0.8081], ["O", 0.3269, 0.7095, 0.7547], ["Al", 0.72, 0.0107, 0.6751], ["Al", 0.7211, 0.5538, 0.8753], ["Al", 0.328, 0.7503, 0.886], ["Al", 0.8572, 0.3871, 0.9282], ["O", 0.0898, 0.1034, 0.4702], ["O", 0.4731, 0.1314, 0.79], ["O", 0.1386, 0.1616, 0.9838], ["O", 0.8186, 0.9745, 0.6362], ["O", 0.2458, 0.4847, 0.7962], ["O", 0.697, 0.648, 0.8356], ["O", 0.918, 0.7591, 0.7696], ["O", 0.3128, 0.0694, 0.9459], ["Al", 0.6486, 0.6729, 0.5128], ["O", 0.1328, 0.0997, 0.5478], ["Al", 0.9889, 0.5672, 0.8741], ["O", 0.7422, 0.7832, 0.4964], ["O", 0.3982, 0.059, 0.6476], ["O", 0.1367, 0.5585, 0.4804], ["O", 0.5857, 0.9622, 0.663], ["O", 0.9286, 0.7695, 0.5476], ["Ga", 0.5541, 0.3235, 0.857], ["Al", 0.3486, 0.0872, 0.6998], ["O", 0.6932, 0.7942, 0.7641], ["Ga", 0.4545, 0.6136, 0.5682], ["Al", 0.0211, 0.1947, 0.6634], ["O", 0.3048, 0.5337, 0.9504], ["Ga", 0.1609, 0.0368, 0.7714], ["O", 0.6396, 0.4502, 0.8459], ["O", 0.0522, 0.3229, 0.5538], ["O", 0.5318, 0.9861, 0.9059], ["O", 0.406, 0.3599, 0.9809], ["Al", 0.1778, 0.5993, 0.9376], ["Al", 0.0517, 0.0782, 0.8655], ["O", 0.7544, 0.3564, 0.5434], ["Al", 0.6553, 0.8932, 0.8026], ["O", 0.1086, 0.1754, 0.9], ["O", 0.5554, 0.6765, 0.9803], ["O", 0.2412, 0.9351, 0.5982], ["O", 0.4066, 0.4127, 0.7413], ["O", 0.0956, 0.507, 0.9049], ["Al", 0.3734, 0.407, 0.9286], ["Al", 0.2173, 0.6054, 0.5216], ["O", 0.6314, 0.6077, 0.4641], ["O", 0.5727, 0.1256, 0.585], ["Al", 0.5022, 0.8783, 0.8653], ["O", 0.6577, 0.2009, 0.8438], ["O", 0.4297, 0.9732, 0.7237], ["Al", 0.9108, 0.3411, 0.5322], ["O", 0.1045, 0.4591, 0.6355], ["O", 0.1196, 0.5837, 0.5634], ["O", 0.4858, 0.7445, 0.8955], ["O", 0.5016, 0.5424, 0.613], ["O", 0.7768, 0.1772, 0.5893], ["Al", 0.6417, 0.6816, 0.7307], ["O", 0.6784, 0.3598, 0.6137], ["O", 0.2734, 0.9357, 0.7911], ["O", 0.4497, 0.9489, 0.5613], ["O", 0.9163, 0.1807, 0.7668], ["Al", 0.5421, 0.1226, 0.6405], ["O", 0.9236, 0.4095, 0.4823], ["O", 0.2746, 0.2842, 0.5075], ["Al", 0.2324, 0.5245, 0.6549], ["Al", 0.9981, 0.71, 0.8122], ["Al", 0.0426, 0.8199, 0.7437], ["O", 0.3954, 0.8748, 0.975], ["Ga", 0.9705, 0.6457, 0.5734], ["Al", 0.3558, 0.034, 0.5941], ["O", 0.5839, 0.4309, 0.6882], ["O", 0.4333, 0.333, 0.8197], ["O", 0.2746, 0.5709, 0.7038], ["O", 0.7638, 0.0599, 0.9134], ["O", 0.7947, 0.9635, 0.7198], ["O", 0.5763, 0.0511, 0.4964], ["O", 0.6853, 0.1559, 0.6653], ["Al", 0.613, 0.4822, 0.6386], ["Al", 0.2796, 0.7233, 0.7033], ["O", 0.1081, 0.1224, 0.8154], ["O", 0.3658, 0.7423, 0.5816], ["O", 0.6969, 0.0297, 0.7876], ["Al", 0.6658, 0.4018, 0.7331], ["O", 0.9309, 0.5265, 0.6897], ["Al", 0.3458, 0.549, 0.7554], ["O", 0.7686, 0.2825, 0.9063], ["O", 0.0556, 0.8966, 0.6331], ["O", 0.5141, 0.7191, 0.5294], ["Al", 0.2136, 0.1743, 0.9376], ["Al", 0.7811, 0.1631, 0.875], ["O", 0.9309, 0.9608, 0.4906], ["Al", 0.1005, 0.0142, 0.5945], ["Al", 0.7634, 0.4854, 0.5763], ["Al", 0.1984, 0.2357, 0.5531], ["O", 0.9458, 0.8286, 0.6964], ["O", 0.5276, 0.3294, 0.9126], ["O", 0.9531, 0.0829, 0.6897], ["Ga", 0.4187, 0.9884, 0.7792], ["O", 0.0764, 0.3455, 0.8487], ["O", 0.529, 0.7406, 0.7065], ["O", 0.4122, 0.215, 0.7171], ["O", 0.8632, 0.4979, 0.89], ["O", 0.1217, 0.6206, 0.9863], ["O", 0.2446, 0.3177, 0.9248], ["Al", 0.8447, 0.6179, 0.6626], ["O", 0.3507, 0.8996, 0.8833], ["O", 0.1959, 0.6831, 0.6396], ["Al", 0.0017, 0.2337, 0.8123], ["O", 0.0164, 0.3585, 0.7791], ["O", 0.4566, 0.5601, 0.7991], ["O", 0.7325, 0.9556, 0.5527], ["O", 0.6823, 0.8398, 0.9414], ["Al", 0.6519, 0.3, 0.9413], ["O", 0.6058, 0.2878, 0.764], ["Al", 0.2841, 0.7991, 0.6194], ["Al", 0.1106, 0.4392, 0.5807], ["Al", 0.4488, 0.2787, 0.7669], ["Al", 0.6247, 0.1553, 0.7933], ["Al", 0.9877, 0.4142, 0.6652], ["Al", 0.5856, 0.0127, 0.5469], ["Al", 0.8189, 0.8081, 0.7315], ["Al", 0.3689, 0.4716, 0.83], ["O", 0.9906, 0.3315, 0.9446], ["Ga", 0.4342, 0.355, 0.6874], ["O", 0.3008, 0.7043, 0.8383], ["O", 0.3741, 0.474, 0.8809], ["O", 0.319, 0.1727, 0.5817], ["O", 0.2453, 0.3696, 0.5781], ["Al", 0.6002, 0.7193, 0.9309], ["O", 0.4856, 0.2641, 0.642], ["Al", 0.9313, 0.3128, 0.7387]]}, "structure_after_r2scan": {"lattice_angstrom": [[11.771, 0.0, 0.0], [0.0, 11.771, 0.0], [0.0, 0.0, 32.813]], "sites_fractional": [["Al", 0.0002, 0.9914, 0.444], ["In", 0.2151, 0.2083, 0.45], ["Al", 0.0182, 0.483, 0.4554], ["In", 0.2779, 0.7648, 0.4482], ["Al", 0.4868, 0.9797, 0.4586], ["In", 0.8157, 0.2604, 0.4537], ["Al", 0.5273, 0.4941, 0.4452], ["In", 0.733, 0.7238, 0.4344], ["As", 0.1126, 0.3604, 0.4041], ["As", 0.3873, 0.1178, 0.4101], ["As", 0.1194, 0.8626, 0.4044], ["As", 0.392, 0.6192, 0.4039], ["As", 0.6404, 0.355, 0.4068], ["As", 0.8871, 0.1153, 0.3995], ["As", 0.6019, 0.8744, 0.4035], ["As", 0.9025, 0.6149, 0.4058], ["Al", 0.9985, 0.2472, 0.3573], ["In", 0.2524, 0.0008, 0.3606], ["Al", 0.0005, 0.7456, 0.3587], ["In", 0.248, 0.4964, 0.3612], ["Al", 0.5034, 0.2466, 0.3625], ["In", 0.741, 0.9948, 0.3585], ["Al", 0.4953, 0.747, 0.358], ["In", 0.7537, 0.4964, 0.3602], ["As", 0.1142, 0.125, 0.3139], ["As", 0.3858, 0.375, 0.3139], ["As", 0.1142, 0.625, 0.3139], ["As", 0.3858, 0.875, 0.3139], ["As", 0.6142, 0.125, 0.3139], ["As", 0.8858, 0.375, 0.3139], ["As", 0.6142, 0.625, 0.3139], ["As", 0.8858, 0.875, 0.3139], ["Al", 0.0, 0.0, 0.269], ["In", 0.25, 0.25, 0.269], ["Al", 0.0, 0.5, 0.269], ["In", 0.25, 0.75, 0.269], ["Al", 0.5, 0.0, 0.269], ["In", 0.75, 0.25, 0.269], ["Al", 0.5, 0.5, 0.269], ["In", 0.75, 0.75, 0.269], ["As", 0.1142, 0.375, 0.2242], ["As", 0.3858, 0.125, 0.2242], ["As", 0.1142, 0.875, 0.2242], ["As", 0.3858, 0.625, 0.2242], ["As", 0.6142, 0.375, 0.2242], ["As", 0.8858, 0.125, 0.2242], ["As", 0.6142, 0.875, 0.2242], ["As", 0.8858, 0.625, 0.2242], ["Al", 0.0, 0.25, 0.1794], ["In", 0.25, 0.0, 0.1794], ["Al", 0.0, 0.75, 0.1794], ["In", 0.25, 0.5, 0.1794], ["Al", 0.5, 0.25, 0.1794], ["In", 0.75, 0.0, 0.1794], ["Al", 0.5, 0.75, 0.1794], ["In", 0.75, 0.5, 0.1794], ["As", 0.1142, 0.125, 0.1345], ["As", 0.3858, 0.375, 0.1345], ["As", 0.1142, 0.625, 0.1345], ["As", 0.3858, 0.875, 0.1345], ["As", 0.6142, 0.125, 0.1345], ["As", 0.8858, 0.375, 0.1345], ["As", 0.6142, 0.625, 0.1345], ["As", 0.8858, 0.875, 0.1345], ["Al", 0.9939, 0.0048, 0.0864], ["In", 0.2433, 0.2551, 0.0905], ["Al", 0.9901, 0.506, 0.0868], ["In", 0.236, 0.7622, 0.0911], ["Al", 0.5003, 0.0021, 0.091], ["In", 0.7468, 0.2593, 0.0874], ["Al", 0.4928, 0.509, 0.093], ["In", 0.7487, 0.7557, 0.0867], ["As", 0.111, 0.3798, 0.0438], ["As", 0.3861, 0.1284, 0.049], ["As", 0.1027, 0.8744, 0.0406], ["As", 0.3828, 0.6419, 0.0519], ["As", 0.6054, 0.3949, 0.0481], ["As", 0.8848, 0.1411, 0.0359], ["As", 0.6133, 0.8928, 0.0415], ["As", 0.8709, 0.6267, 0.0372], ["Al", 0.0279, 0.25, 0.9925], ["In", 0.2522, 0.0046, 0.0058], ["Al", 0.0196, 0.7209, 0.9937], ["In", 0.2764, 0.4924, 0.0101], ["Al", 0.4915, 0.2635, 0.0071], ["In", 0.7148, 0.0496, 0.9938], ["Al", 0.4776, 0.7713, 0.0034], ["In", 0.69, 0.5437, 0.9944], ["O", 0.6584, 0.871, 0.8549], ["Al", 0.6779, 0.924, 0.9049], ["Al", 0.4751, 0.856, 0.6865], ["O", 0.9421, 0.6669, 0.6287], ["O", 0.6039, 0.1943, 0.9784], ["O", 0.3199, 0.3938, 0.6496], ["O", 0.2582, 0.7336, 0.5108], ["O", 0.8921, 0.1907, 0.5095], ["Al", 0.6251, 0.2595, 0.5664], ["Al", 0.3792, 0.3749, 0.5179], ["Al", 0.0513, 0.742, 0.656], ["O", 0.2098, 0.0715, 0.7235], ["O", 0.946, 0.9963, 0.5657], ["O", 0.9116, 0.1458, 0.8519], ["Ga", 0.372, 0.2982, 0.6019], ["O", 0.6427, 0.5309, 0.7542], ["O", 0.1293, 0.7588, 0.7048], ["O", 0.9861, 0.7813, 0.9481], ["O", 0.4484, 0.4055, 0.4738], ["Al", 0.8369, 0.856, 0.5222], ["O", 0.3393, 0.5189, 0.5351], ["O", 0.9002, 0.283, 0.6418], ["O", 0.4798, 0.3201, 0.5563], ["O", 0.7935, 0.3421, 0.7235], ["O", 0.1082, 0.7564, 0.7877], ["O", 0.0543, 0.9277, 0.8775], ["Al", 0.9403, 0.9392, 0.6619], ["O", 0.6579, 0.5656, 0.5503], ["Al", 0.8951, 0.0374, 0.7412], ["Al", 0.3866, 0.8077, 0.5312], ["O", 0.7341, 0.5375, 0.6285], ["Al", 0.8104, 0.0228, 0.5847], ["O", 0.0094, 0.5471, 0.8191], ["Al", 0.3974, 0.9477, 0.9292], ["O", 0.0821, 0.1078, 0.6287], ["O", 0.7472, 0.393, 0.9641], ["Al", 0.7599, 0.239, 0.633], ["O", 0.0126, 0.9518, 0.7569], ["Al", 0.0977, 0.4313, 0.8074], ["O", 0.4945, 0.8745, 0.8093], ["O", 0.7548, 0.6849, 0.6971], ["Al", 0.1028, 0.3295, 0.9012], ["Al", 0.9919, 0.0761, 0.5175], ["O", 0.3411, 0.8029, 0.6668], ["Al", 0.256, 0.766, 0.7953], ["O", 0.9782, 0.705, 0.8657], ["O", 0.8962, 0.4817, 0.5672], ["O", 0.0287, 0.2927, 0.6992], ["O", 0.3937, 0.8788, 0.4796], ["Al", 0.0506, 0.7994, 0.9018], ["O", 0.1887, 0.721, 0.9104], ["O", 0.6646, 0.5692, 0.9204], ["Al", 0.5981, 0.544, 0.8065], ["O", 0.3173, 0.694, 0.7535], ["Al", 0.7116, 0.997, 0.6739], ["Al", 0.7151, 0.5347, 0.8728], ["Al", 0.3224, 0.7386, 0.8846], ["Al", 0.8542, 0.3744, 0.9275], ["O", 0.0819, 0.0934, 0.4694], ["O", 0.4663, 0.1158, 0.7889], ["O", 0.138, 0.1551, 0.983], ["O", 0.8119, 0.9628, 0.6353], ["O", 0.2389, 0.4694, 0.7954], ["O", 0.6913, 0.6313, 0.8337], ["O", 0.9089, 0.7452, 0.7682], ["O", 0.3102, 0.0588, 0.9445], ["Al", 0.6368, 0.6609, 0.5118], ["O", 0.1214, 0.0878, 0.5474], ["Al", 0.9831, 0.554, 0.873], ["O", 0.7347, 0.7687, 0.497], ["O", 0.3884, 0.0445, 0.6467], ["O", 0.1286, 0.549, 0.4796], ["O", 0.5767, 0.9486, 0.6615], ["O", 0.9222, 0.7547, 0.5455], ["Ga", 0.5464, 0.3091, 0.8564], ["Al", 0.341, 0.0717, 0.6993], ["O", 0.6834, 0.7801, 0.7624], ["Ga", 0.4506, 0.6005, 0.5671], ["Al", 0.0072, 0.1809, 0.6632], ["O", 0.3001, 0.5253, 0.9484], ["Ga", 0.1517, 0.0229, 0.771], ["O", 0.6349, 0.432, 0.8425], ["O", 0.0431, 0.3127, 0.5534], ["O", 0.5307, 0.9681, 0.906], ["O", 0.4037, 0.3547, 0.9801], ["Al", 0.1718, 0.5894, 0.9365], ["Al", 0.0456, 0.0664, 0.8654], ["O", 0.7413, 0.3421, 0.5406], ["Al", 0.6485, 0.8791, 0.8014], ["O", 0.1052, 0.1633, 0.8993], ["O", 0.552, 0.6624, 0.9789], ["O", 0.2311, 0.92, 0.5965], ["O", 0.3982, 0.397, 0.7401], ["O", 0.0904, 0.4961, 0.9038], ["Al", 0.3694, 0.3977, 0.9278], ["Al", 0.2095, 0.5941, 0.5209], ["O", 0.6229, 0.5977, 0.4629], ["O", 0.5642, 0.1127, 0.5839], ["Al", 0.4989, 0.8641, 0.8648], ["O", 0.6504, 0.1859, 0.8435], ["O", 0.4215, 0.9571, 0.7227], ["Al", 0.902, 0.3333, 0.5315], ["O", 0.0952, 0.4441, 0.6347], ["O", 0.1099, 0.5684, 0.5624], ["O", 0.4791, 0.728, 0.8934], ["O", 0.4881, 0.5271, 0.6132], ["O", 0.7698, 0.1636, 0.5877], ["Al", 0.6325, 0.6676, 0.7291], ["O", 0.6677, 0.3464, 0.6114], ["O", 0.2647, 0.9205, 0.7896], ["O", 0.4404, 0.9363, 0.5607], ["O", 0.9069, 0.1663, 0.7669], ["Al", 0.5331, 0.1077, 0.6394], ["O", 0.9154, 0.4, 0.481], ["O", 0.2656, 0.272, 0.5066], ["Al", 0.2241, 0.5085, 0.6542], ["Al", 0.9889, 0.6959, 0.8109], ["Al", 0.0334, 0.8058, 0.7424], ["O", 0.3933, 0.8639, 0.9741], ["Ga", 0.9607, 0.6299, 0.5716], ["Al", 0.3454, 0.0194, 0.5935], ["O", 0.5771, 0.4134, 0.6871], ["O", 0.4258, 0.3171, 0.8187], ["O", 0.266, 0.5552, 0.7028], ["O", 0.7589, 0.044, 0.913], ["O", 0.7844, 0.9481, 0.7186], ["O", 0.5665, 0.0412, 0.4962], ["O", 0.6764, 0.1421, 0.6636], ["Al", 0.6018, 0.4673, 0.6378], ["Al", 0.2697, 0.7076, 0.7022], ["O", 0.1002, 0.1096, 0.8148], ["O", 0.358, 0.7281, 0.5809], ["O", 0.6913, 0.0158, 0.7863], ["Al", 0.6578, 0.387, 0.7326], ["O", 0.9214, 0.5153, 0.688], ["Al", 0.3378, 0.5336, 0.7544], ["O", 0.764, 0.2697, 0.9061], ["O", 0.0458, 0.8798, 0.6314], ["O", 0.5033, 0.7096, 0.5277], ["Al", 0.2114, 0.1642, 0.9365], ["Al", 0.7737, 0.149, 0.8752], ["O", 0.9219, 0.9499, 0.4885], ["Al", 0.0892, 0.9975, 0.5928], ["Al", 0.7464, 0.4705, 0.574], ["Al", 0.1904, 0.2223, 0.5518], ["O", 0.9368, 0.8161, 0.695], ["O", 0.5237, 0.3179, 0.9119], ["O", 0.9406, 0.0704, 0.6904], ["Ga", 0.4107, 0.973, 0.7785], ["O", 0.0691, 0.3332, 0.8483], ["O", 0.5203, 0.7256, 0.7043], ["O", 0.4066, 0.1985, 0.7162], ["O", 0.8579, 0.4828, 0.8882], ["O", 0.1179, 0.6129, 0.9852], ["O", 0.2418, 0.3073, 0.9231], ["Al", 0.8336, 0.604, 0.6605], ["O", 0.3477, 0.8874, 0.8825], ["O", 0.1867, 0.6667, 0.6387], ["Al", 0.9937, 0.2203, 0.8122], ["O", 0.0107, 0.3431, 0.7783], ["O", 0.4494, 0.5446, 0.7975], ["O", 0.7231, 0.9425, 0.5518], ["O", 0.6822, 0.8114, 0.937], ["Al", 0.6482, 0.2938, 0.9412], ["O", 0.5986, 0.2724, 0.7631], ["Al", 0.2741, 0.7836, 0.6183], ["Al", 0.1063, 0.425, 0.5802], ["Al", 0.4418, 0.2631, 0.766], ["Al", 0.6178, 0.1407, 0.793], ["Al", 0.9775, 0.401, 0.6647], ["Al", 0.5766, 0.9996, 0.5463], ["Al", 0.8097, 0.7937, 0.7299], ["Al", 0.3629, 0.4565, 0.8288], ["O", 0.9885, 0.3211, 0.9437], ["Ga", 0.4258, 0.3383, 0.6866], ["O", 0.2944, 0.6919, 0.837], ["O", 0.3736, 0.4607, 0.8795], ["O", 0.3082, 0.158, 0.5813], ["O", 0.2386, 0.3557, 0.577], ["Al", 0.5935, 0.6967, 0.9282], ["O", 0.4775, 0.2492, 0.6407], ["Al", 0.9235, 0.2975, 0.7388]]}, "definitions": "The barrier for holes is the channel's valence edge less the insulator's, and that for electrons is the insulator's conduction edge less the channel's. By our own rule, the glass's valence edge passes over one filled level for every 20 anions, which in oxides usually puts it 0.2 to 0.7 eV under the highest, and with nitrogen can put it further. Its conduction edge passes over up to as many empty levels that are spread over fewer than ten atoms.", "run_times": ["r²SCAN and HSE06 on the channel's crystal in our DFT code (8 atoms): 322 s on 16 vCPUs (Intel Xeon).", "melt, quench and vibrations of the glass with PET-MAD, 6 runs (125 atoms): 2,882 to 3,469 s each on 4 vCPUs (AMD EPYC).", "r²SCAN relaxation of the glass in our DFT code, 6 runs (125 atoms): 82 to 259 s each on 16 vCPUs (AMD EPYC).", "levels of the glass in our DFT code, once with HSE06 and twice with dielectric-dependent PBE0, 6 runs (125 atoms): 186 to 327 s each on 16 vCPUs (AMD EPYC).", "melt and quench of the insulator on the channel with PET-MAD, 10 runs (270 atoms): 1,144 to 2,047 s each on 16 vCPUs (AMD EPYC).", "r²SCAN relaxation of the stack in our DFT code, 10 runs (270 atoms): 190 to 489 s each on 16 vCPUs (AMD EPYC, Intel Xeon)."]}